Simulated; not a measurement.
{"formula": "Ba2SrAlO", "space_group": "P4/mmm", "property": "electric field gradients and quadrupole couplings", "method": {"name": "r²SCAN+rVV10", "program": "dft", "known_error": "In our tests on 74 crystals, none a known magnet or with a U, 83 quadrupole couplings lay typically 10% from the measured ones, but small ones can be far off, and in four salts with nearly degenerate d orbitals Fe's Mössbauer splittings were mostly 1.6 to 3 times too large."}, "notes": ["The gradients are for atoms at rest. Vzz is the tensor's principal value of largest size. A coupling is the size of eQVzz/h, for the isotope's tabulated quadrupole moment Q (Stone, IAEA, INDC(NDS)-0833, 2021).", "The gradients are those of the magnetic state, whose order, uneven filling of the orbitals or slight distortion can give a site a gradient or an asymmetry that the structure's symmetry forbids. Where it makes a site's atoms differ, the largest is given. An NQR line leaves out the hyperfine field of that order, which would split it.", "The remaining notes are on the crystal's structure and ground state.", "r²SCAN+rVV10 can give a metal moments that are too large, or that the real one lacks, and can choose the wrong order."], "caution": "Some of these results are doubtful; see the notes after them.", "structure": {"cell": {"a": 5.519, "c": 5.034}, "sites": [["Ba", "2e", 0, 0.5, 0.5], ["Sr", "1a", 0, 0, 0], ["Al", "1c", 0.5, 0.5, 0], ["O", "1b", 0, 0, 0.5]], "relaxed_in": "r²SCAN+rVV10", "starting_structure": "a calculated one from the Alexandria database"}, "values": {"sites": {"Ba": {"Vzz_1e21_V_per_m2": -10.0, "asymmetry": 0.34, "isotope": "137Ba", "quadrupole_coupling_size_MHz": 57.3, "highest_NQR_line_MHz": 29.2}, "Sr": {"Vzz_1e21_V_per_m2": -13.1, "asymmetry": 0.0, "isotope": "87Sr", "quadrupole_coupling_size_MHz": 96.7, "highest_NQR_line_MHz": 16.1}, "Al": {"Vzz_1e21_V_per_m2": 2.63, "asymmetry": 0.0, "Vzz_axis": "along c", "isotope": "27Al", "quadrupole_coupling_size_MHz": 9.32, "highest_NQR_line_MHz": 2.79}, "O": {"Vzz_1e21_V_per_m2": -0.34, "asymmetry": 0.0, "isotope": "17O", "quadrupole_coupling_size_MHz": 0.209, "highest_NQR_line_MHz": 0.063}}}, "ground_state": {"method": "r²SCAN+rVV10", "program": "dft", "energy_above_hull_meV_per_atom": 65, "magnetic_order": "antiferromagnetic"}, "notes_on_the_results": {"notes": ["By Löwdin's projections, Al's p orbital along the axis of Vzz holds 0.60 electrons, and the two across it 0.86 each on average. These counts move charge from anions to cations, so they compare only between sites with like neighbours, and to about 0.03 electron. In our tests such counts followed large changes of a gradient, but not always those of about 10%.", "At Ba, Sr and O, a coarser mesh of k-points may change the gradient by up to a quarter, or by 0.04 × 10²¹ V/m² where it is small."]}, "run_times": {"this_property": ["r²SCAN+rVV10 single point with electric field gradients, 2 runs (10 atoms, spin-polarised): 39 s (640 k-points) and 60 s (1,280 k-points) on 16 vCPUs (Intel Xeon).", "r²SCAN+rVV10 single point (10 atoms, 294 k-points, spin-polarised): 46 s on 16 vCPUs (Intel Xeon).", "Together these used 39 vCPU-minutes."]}}